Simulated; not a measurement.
{"formula": "Rb6PbBr8", "space_group": "R-3", "property": "relaxed structure and formation energy", "method": {"name": "r²SCAN+rVV10", "program": "dft"}, "notes": ["A learned potential took the relaxation's first steps, and DFT finished it. No distortion of lower symmetry was looked for, except any that an order of spins or orbitals brings, so the crystal may be unstable against one.", "The values with spin–orbit coupling rest on a further run, with no atom moved. All the others leave it out. In our tests on four compounds of Pb, formation energies lay 0.12 eV per atom below measured enthalpies on average without the coupling, and 0.03 below with it.", "The hull is built from a list of measured and predicted phases of these elements, in the same method. Most of those were relaxed by a learned potential and then loosely by DFT, which in a few left the potential's cell as it was.", "Without spin–orbit coupling, which lowers free atoms of Tl, Pb, Bi and Po, the cohesive energy is too high.", "A label such as Br1 counts that element's sites, in the structure's order.", "The formation energy is relative to bcc Rb, fcc Pb and solid Br₂.", "Our list of phases has no other structure of this formula, so none was compared.", "Without spin–orbit coupling, the gap in r²SCAN+rVV10 of a halide of Tl or Pb is typically about 10% too narrow.", "With spin–orbit coupling a gap in r²SCAN+rVV10 is usually too narrow, so it needn't be nearer the real one than the gap without."], "structure": {"cell": {"a": 9.961, "c": 20.009}, "sites": [["Rb", "18f", 0.0154, 0.403, 0.9208], ["Pb", "3a", 0, 0, 0], ["Br", "6c", 0, 0, 0.3415], ["Br", "18f", 0.0084, 0.2547, 0.086]], "relaxed_in": "r²SCAN+rVV10", "before_relaxation": {"source": "a calculated one from the Alexandria database", "space_group": "R-3", "cell": {"a": 10.21, "c": 20.518}, "sites": [["Rb", "18f", 0.0186, 0.4042, 0.9208], ["Pb", "3a", 0, 0, 0], ["Br", "6c", 0, 0, 0.341], ["Br", "18f", 0.0113, 0.2505, 0.085]]}}, "values": {"formation_energy_eV_per_atom": -1.791, "energy_above_hull_meV_per_atom": 22, "cohesive_energy_eV_per_atom": 3.12, "band_gap_eV": 4.43, "gap_is_direct": false, "least_direct_gap_eV": 4.48, "density_g_per_cm3": 3.94, "volume_Å3_per_atom": 38.21, "magnetic_order": "none", "formation_energy_with_spin_orbit_eV_per_atom": -1.77, "band_gap_with_spin_orbit_eV": 3.61, "least_direct_gap_with_spin_orbit_eV": 3.64, "dimensions_of_bonding": 3, "is_polar": false, "nearest_neighbours_Å": {"Pb–Br": 3.03, "Rb–Br": 3.41}, "neighbours": {"Rb": "7 Br at 3.41 to 3.61 Å", "Pb": "6 Br at 3.03 Å [PbBr₆ octahedron]", "Br1": "6 Rb (3 at 3.42 and 3 at 3.49 Å)", "Br2": "1 Pb at 3.03 Å and 5 Rb at 3.41 to 3.61 Å"}, "shortest_distances_of_other_pairs_Å": {"Rb–Rb": 3.8}, "lowest_mixture_of_other_formulas": [{"formula": "Rb4PbBr6", "space_group": "R-3c", "share_of_atoms": 0.733, "formation_energy_eV_per_atom": -1.75, "structure_is_from": "the Materials Project"}, {"formula": "RbBr", "space_group": "Pm-3m", "share_of_atoms": 0.267, "formation_energy_eV_per_atom": -1.985, "structure_is_from": "the Materials Project"}], "energy_above_that_mixture_meV_per_atom": 22}, "notes_on_the_results": {"notes": ["The RbBr in the mixture lies 3 meV per atom below its usual form, which is in space group Fm-3m (COD 9009737).", "The relaxed crystal is itself among the listed phases, one from Alexandria.", "No moments survive from a start with parallel spins.", "The band gap is indirect, from the zone-boundary point k = (0, 0, 1.5) to the zone-boundary point k = (0.5, 0, 0.5). The least direct gap lies at a point near k = (0.35, 0.1, 0.37). Here k is in the reciprocal axes of the conventional cell."], "on_the_method": {"known_error": "On compounds with a large volume per atom in our tests, it missed measured formation enthalpies by 0.06 eV per atom and volumes by 1.7% on average. Its competing phases and elements may have used any of our builds. Put on one zero, their energies agreed within 0.13 meV per atom in nine of ten, but about one magnetic run in fifty ended in another state."}}, "run_times": {"relaxation_and_ground_state": ["The learned potential PET-MAD, first guess at the structure, which DFT may not use (15 atoms): 13 s on 4 vCPUs (Intel Xeon).", "r²SCAN+rVV10 single point, 2 runs (15 atoms): 5 s (16 k-points) and 12 s (3×3×3 k-mesh, spin-polarised) on 4 vCPUs.", "r²SCAN+rVV10 relaxation, 2 runs (15 atoms): 18 s (3×3×3 k-mesh, 5 steps) and 22 s (80 k-points, 2 steps) on 4 vCPUs (Intel Xeon 6975P-C).", "r²SCAN+rVV10 single point with band energies, 3 runs (15 atoms, 3×3×3 k-mesh): from 22 s (bands at 38 k-points) to 37 s (bands at 33 k-points) on 4 vCPUs (Intel Xeon), summing to 85 s.", "r²SCAN+rVV10+SOC single point with band energies (15 atoms, 16 k-points, bands at 12 k-points): 43 s on 4 vCPUs (Intel Xeon 6975P-C).", "r²SCAN+rVV10+SOC single point with band energies (15 atoms, 16 k-points, with a search for the band edges over many further k-points): 14 s on 16 vCPUs (AMD EPYC).", "Together these used 17 vCPU-minutes."]}}